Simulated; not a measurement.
{"formula": "Ag3Sc3ZrS8", "space_group": "R-3m", "property": "Seebeck coefficient against doping and temperature", "of": {"carriers": "holes"}, "method": {"name": "Boltzmann equation at a constant relaxation time, on HSE06's bands with spin–orbit coupling, as our own script fitted them to its levels and r²SCAN's", "program": "The DFT code and BoltzTraP2 26.3.1", "known_error": "In our only tests with gaps over 1 eV in r²SCAN, on three oxides and TiCoSb, whose gaps reach 2.2 eV, it fell short of all 14 measured coefficients, typically by a third."}, "notes": ["BoltzTraP2 interpolated the bands from 305 k-points that symmetry leaves distinct, and misses further points near the edges by about 1 meV.", "Each mass is that of one parabolic band with as many holes and the same conductivity or Seebeck coefficient.", "The values without an axis are for grains of all orientations side by side.", "While one sign of carrier conducts, the coefficient depends on how the relaxation time changes with energy, and not on its length. The second set of values has scattering in proportion to the density of states, which in doped crystals missed measurements by more, nearly always falling short, and sometimes had the wrong sign.", "The highest power factor is sought among the dopings of 10¹⁷ to 10²¹ per cm³ that give the coefficient the carriers' own sign, and leave the Fermi level within 0.5 eV of the gap.", "Doping only moves the Fermi level in the static crystal's bands, which is crude at 10²¹ per cm³. Phonon drag and polarons are left out, and whether the crystal can be so doped or so heated isn't calculated.", "The remaining notes are on the crystal's structure and ground state.", "r²SCAN puts Cu's and Ag's filled d levels too high, so such a compound's gap is typically 0.6 to 1.1 eV too narrow, and can close."], "structure": {"cell": {"a": 7.498, "c": 19.042}, "sites": [["Ag", "9d", 0.5, 0, 0.5], ["Sc", "9e", 0.5, 0, 0], ["Zr", "3a", 0, 0, 0], ["S", "6c", 0, 0, 0.2582], ["S", "18h", 0.1661, 0.8339, 0.0746]], "relaxed_in": "r²SCAN", "starting_structure": "a calculated one from the Alexandria database"}, "values": {"net_doping_per_cm3": [1e+18, 1e+19, 1e+20, 1e+21], "seebeck_coefficient_microvolt_per_K": {"300 K": [632, 436, 247, 69], "600 K": [707, 509, 311, 120], "900 K": [744, 545, 347, 152]}, "seebeck_coefficient_with_scattering_by_density_of_states_microvolt_per_K": {"300 K": [464, 275, 144, 65], "600 K": [638, 441, 257, 99], "900 K": [698, 500, 306, 120]}, "seebeck_coefficient_by_axis_microvolt_per_K": {"a": {"300 K": [624, 428, 243, 71], "600 K": [707, 509, 312, 122], "900 K": [745, 547, 349, 154]}, "c": {"300 K": [648, 450, 253, 66], "600 K": [707, 508, 310, 116], "900 K": [741, 542, 344, 148]}}, "conductivity_over_relaxation_time_1e18_per_ohm_m_s": {"300 K": [0.045, 0.45, 4.4, 41], "600 K": [0.042, 0.42, 4.2, 40], "900 K": [0.039, 0.39, 3.9, 37]}, "conductivity_over_relaxation_time_by_axis_1e18_per_ohm_m_s": {"a": {"300 K": [0.044, 0.44, 4.2, 39], "600 K": [0.04, 0.4, 4.0, 38], "900 K": [0.038, 0.38, 3.8, 36]}, "c": {"300 K": [0.046, 0.46, 4.7, 45], "600 K": [0.045, 0.45, 4.5, 43], "900 K": [0.042, 0.42, 4.2, 39]}}, "fermi_level_below_the_valence_band_top_eV": {"300 K": [-0.1, -0.04, 0.03, 0.14], "600 K": [-0.28, -0.16, -0.03, 0.13], "900 K": [-0.47, -0.29, -0.11, 0.11]}, "conductivity_mass_in_electron_masses": {"300 K": [0.63, 0.63, 0.64, 0.69], "600 K": [0.67, 0.67, 0.68, 0.71], "900 K": [0.72, 0.72, 0.72, 0.76]}, "seebeck_mass_in_electron_masses": {"300 K": [2.9, 3.0, 3.1, 2.4], "600 K": [2.6, 2.6, 2.6, 2.2], "900 K": [2.3, 2.3, 2.3, 2.1]}, "highest_power_factor_over_relaxation_time_1e10_W_per_m_K2_s": {"300 K": 32, "600 K": 63, "900 K": 87}, "doping_at_that_power_factor_per_cm3": {"300 K": 3e+20, "600 K": 5e+20, "900 K": 8e+20}, "seebeck_coefficient_at_that_power_factor_microvolt_per_K": {"300 K": 163, "600 K": 169, "900 K": 174}, "gap_of_these_bands_eV": 2.13}, "ground_state": {"method": "r²SCAN", "program": "dft", "energy_above_hull_meV_per_atom": 42, "magnetic_order": "none"}, "notes_on_the_results": {"notes": ["The bands are r²SCAN's, corrected by a fit to HSE06's own levels at 34 k-points. Near the edges the fit misses a point that is left out of it by about 6 meV, on average.", "The bands have a gap of 2.13 eV, against a gap of 1.47 eV in r²SCAN with spin–orbit coupling.", "Within 0.3 eV of their top, the valence bands have maxima at the zone-boundary point k = (0, 0, 1.5) (one valley), at the zone-boundary point k = (0, 0, 1.5) (one valley, 0.03 eV lower), at the zone-boundary point k = (0.5, 0, 0.5) (one valley, 0.05 eV lower) and at the zone-boundary point k = (0.5, 0, 0.5) (3 valleys, 0.25 eV lower). Here k is in the reciprocal axes of the conventional cell. Valleys with a barrier of under 15 meV between them count as one."]}, "run_times": {"this_property": ["r²SCAN+SOC single point with band energies, 8 runs (15 atoms, 3×3×3 k-mesh): from 13 s (bands at 4 k-points) to 58 s (bands at 60 k-points) on 16 vCPUs, summing to 4.3 min.", "Gaussian-process model of a hybrid's correction to the bands, 3 runs: 2 s each on 4 vCPUs (AMD EPYC), summing to 6 s.", "HSE06+SOC single point with band energies, 3 runs (15 atoms, 16 k-points, light settings): from 2.2 min (bands at 9 k-points) to 2.4 min (bands at 12 k-points) on 32 vCPUs (Intel Xeon), summing to 6.8 min.", "BoltzTraP2, band interpolation and Boltzmann transport (15 atoms, 12 bands, 305 irreducible k-points): 5 s on 4 vCPUs (AMD EPYC).", "BoltzTraP2, band interpolation and search for valleys (15 atoms, 12 bands, 305 irreducible k-points): 2 s on 4 vCPUs (AMD EPYC).", "Together these used 4.8 vCPU-hours."]}}